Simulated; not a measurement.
{"formula": "Sr2CaTi3O9", "space_group": "Fmm2", "property": "effective masses", "method": {"name": "r²SCAN without spin–orbit coupling or phonons, as the bare bands' conductivity masses, averaged over each edge's carriers at 300 K", "program": "The DFT code and BoltzTraP2 26.3.1", "known_error": "In our tests against HSE06 with spin–orbit coupling, r²SCAN's mean masses were 8% off for the electrons of 12 semiconductors and 13% off for the holes of nine, which were mostly too light."}, "notes": ["A carrier's mass is the harmonic mean over directions.", "The distance to the next band is the least at one k-point, among the states within 0.1 eV of the edge.", "Coordinates of k are in the reciprocal axes of the conventional cell.", "The remaining notes are on the crystal's structure and ground state.", "The gap in r²SCAN is typically 20 to 30% too narrow, by our tests."], "caution": "Some of these results are doubtful; see the notes after them.", "structure": {"cell": {"a": 7.729, "b": 23.17, "c": 7.829}, "sites": [["Sr", "4a", 0, 0, -0.0012], ["Sr", "4a", 0, 0, 0.5], ["Sr", "8c", 0, 0.1676, 0.0068], ["Ca", "8c", 0, 0.1663, 0.5092], ["Ti", "8b", 0.25, 0.25, 0.2598], ["Ti", "16e", 0.2492, 0.0844, 0.7555], ["O", "8b", 0.25, 0.25, 0.0036], ["O", "8c", 0, 0.073, 0.7412], ["O", "8c", 0, 0.0967, 0.2682], ["O", "8c", 0, 0.236, 0.264], ["O", "8d", 0.2187, 0, 0.2501], ["O", "16e", 0.2087, 0.1672, 0.7435], ["O", "16e", 0.2388, 0.0844, 1.0005]], "relaxed_in": "r²SCAN", "starting_structure": "a calculated one from the Alexandria database"}, "values": {"electron_mass_mₑ": 0.83, "electron_masses_by_direction_mₑ": {"along a": 0.56, "along c": 0.65, "along b": 3.4}, "electron_density_of_states_mass_mₑ": 2.0, "effective_density_of_conduction_states_at_300_K_per_cm3": 7e+19, "conduction_bottom_at": "near k = (0, 0.43, 0)", "distance_to_the_next_conduction_band_eV": 0.0, "hole_mass_mₑ": 2.0, "hole_masses_by_direction_mₑ": {"along c": 1.2, "along a": 2.8, "along b": 3.4}, "hole_density_of_states_mass_mₑ": 4.8, "effective_density_of_valence_states_at_300_K_per_cm3": 2.6e+20, "valence_top_at": "zone-boundary point k = (0, 1, 0)", "distance_to_the_next_valence_band_eV": 0.0}, "ground_state": {"method": "r²SCAN", "program": "dft", "energy_above_hull_meV_per_atom": 13, "magnetic_order": "none"}, "notes_on_the_results": {"notes": ["The conduction band comes within 0.02 eV of its bottom at the zone-boundary point k = (0, 1, 0) too.", "HSE06 puts the conduction bottom near k = (0, 0.33, 0), so the electrons' masses may differ from these.", "HSE06 puts the valence top near k = (0, 0.33, 0), so the holes' masses may differ from these."]}, "run_times": {"this_property": ["r²SCAN single point with band energies, 6 runs (30 atoms, 25 k-points): from 15 s (bands at 37 k-points) to 2.1 min (bands at 320 k-points) on 16 vCPUs (AMD EPYC), summing to 7.5 min.", "r²SCAN single point with band energies (30 atoms, 25 k-points, bands at 2 k-points): 15 s on 4 vCPUs (AMD EPYC).", "BoltzTraP2, band interpolation and Boltzmann transport (30 atoms, 16 bands, 625 irreducible k-points): 14 s on 4 vCPUs (Intel Xeon).", "Together these used 2.0 vCPU-hours."]}}